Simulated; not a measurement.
{"formula": "MnPtZn2", "space_group": "Fm-3m", "property": "relaxed structure and formation energy", "method": {"name": "r²SCAN", "program": "our DFT code", "known_error": "On magnetic metals in our tests, it missed measured formation enthalpies by 0.08 eV per atom and volumes by 2% on average. Its competing phases and elements may have used any of our builds. Put on one zero, their energies agreed within 0.13 meV per atom in nine of ten, but about one magnetic run in fifty ended in another state."}, "notes": ["A learned potential took the relaxation's first steps, and DFT finished it. No distortion of lower symmetry was looked for, except any that an order of spins or orbitals brings, so the crystal may be unstable against one.", "The values with spin–orbit coupling rest on a further run, with no atom moved and the spins started along c. All the others leave it out. In our tests on six compounds, our DFT code and VASP differed by 0.01 eV per atom on average in the coupling's effect on the formation energy.", "The hull is built from a list of measured and predicted phases of these elements, in the same method. Most of those were relaxed by a learned potential and then loosely by DFT, which in a few left the potential's cell as it was.", "In our tests the cohesive energies of 22 transition metals missed by 0.4 eV per atom on average, and a compound carries its elements' errors in proportion.", "The states at the Fermi level are averaged over about 0.1 eV.", "The formation energy is relative to antiferromagnetic δ-Mn (lower in r²SCAN than its usual form), fcc Pt and hcp Zn.", "r²SCAN can give a metal moments that are too large, or that the real one lacks, and can choose the wrong order."], "structure": {"cell": {"a": 6.083}, "sites": [["Mn", "4a", 0, 0, 0], ["Pt", "4b", 0.5, 0.5, 0.5], ["Zn", "8c", 0.25, 0.25, 0.25]], "relaxed_in": "r²SCAN", "before_relaxation": {"source": "a calculated one from the Open Quantum Materials Database", "space_group": "Fm-3m", "cell": {"a": 6.104}, "sites": [["Mn", "4a", 0, 0, 0], ["Pt", "4b", 0.5, 0.5, 0.5], ["Zn", "8c", 0.25, 0.25, 0.25]]}}, "values": {"formation_energy_eV_per_atom": -0.455, "energy_above_hull_meV_per_atom": 37, "cohesive_energy_eV_per_atom": 3.42, "band_gap_eV": 0.0, "states_at_fermi_level_per_eV_per_atom": 0.3, "unenhanced_sommerfeld_coefficient_mJ_per_K2_per_mol_of_atoms": 0.7, "density_g_per_cm3": 11.24, "volume_Å3_per_atom": 14.07, "magnetic_order": "ferromagnetic", "kind_of_order_is_decided_in_this_method": true, "net_moment_μB_per_formula_unit": 3.9, "formation_energy_with_spin_orbit_eV_per_atom": -0.443, "band_gap_with_spin_orbit_eV": 0.0, "states_at_fermi_level_with_spin_orbit_per_eV_per_atom": 0.3, "dimensions_of_bonding": 3, "is_polar": false, "nearest_neighbours_Å": {"Mn–Zn": 2.63, "Pt–Zn": 2.63}, "neighbours": {"Mn": "8 Zn at 2.63 Å and 6 Pt at 3.04 Å", "Pt": "8 Zn at 2.63 Å and 6 Mn at 3.04 Å", "Zn": "4 Mn at 2.63 Å, 4 Pt at 2.63 Å and 6 Zn at 3.04 Å"}, "lowest_mixture_of_other_formulas": [{"formula": "PtZn3", "space_group": "I4/mmm", "share_of_atoms": 0.667, "formation_energy_eV_per_atom": -0.441, "structure_is_from": "the Materials Project"}, {"formula": "Mn3Pt", "space_group": "I4/mmm", "share_of_atoms": 0.333, "formation_energy_eV_per_atom": -0.479, "structure_is_by_analogy": true}], "energy_above_that_mixture_meV_per_atom": -2}, "notes_on_the_results": {"notes": ["The crystal lies 37 meV per atom above another structure of this formula, one from OQMD in space group Pmmn. That structure has a formation energy of −0.493 eV per atom and 14.2 Å³ per atom, and is listed with 8 atoms in its primitive cell. On its own mesh of k-points, that structure's gap is zero in r²SCAN.", "The relaxed crystal is itself among the listed phases, one built by analogy with a form of MnPtBe₂."]}, "run_times": {"relaxation_and_ground_state": ["The learned potential PET-OMat, first guess at the structure, which DFT may not use (4 atoms): 7 s on 4 vCPUs (Intel Xeon).", "Our DFT code, r²SCAN single point, 6 runs (spin-polarised): from 7 s (4 atoms, 8×8×8 k-mesh, light settings) to 24 s (16 atoms, 128 k-points, light settings) on 4 vCPUs (Intel Xeon), summing to 83 s.", "Our DFT code, r²SCAN single point, 2 runs (spin-polarised): 13 s (8 atoms, 864 k-points) and 23 s (16 atoms, 432 k-points) on 16 vCPUs (Intel Xeon).", "Our DFT code, r²SCAN relaxation (4 atoms, 9×9×9 k-mesh, spin-polarised, 4 steps): 9 s on 4 vCPUs (Intel Xeon).", "Our DFT code, r²SCAN relaxation, 3 runs (spin-polarised): from 10 s (4 atoms, 16×16×16 k-mesh, 4 steps) to 20 s (16 atoms, 200 k-points, 5 steps) on 16 vCPUs (Intel Xeon), summing to 42 s.", "Our DFT code, r²SCAN single point with band energies (4 atoms, 16×16×16 k-mesh, bands at 132 k-points, spin-polarised): 20 s on 4 vCPUs (Intel Xeon).", "Our DFT code, r²SCAN single point with density of states (4 atoms, 14×14×14 k-mesh, spin-polarised): 35 s on 4 vCPUs (Intel Xeon).", "Our DFT code, r²SCAN+SOC single point with density of states (4 atoms, 14×14×14 k-mesh): 31 s on 16 vCPUs (Intel Xeon).", "Together these used 39 vCPU-minutes."]}}